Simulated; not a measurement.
{"formula": "Mg9Ag11In4", "space_group": "Cmmm", "property": "orbital make-up of the electronic states", "method": {"name": "r²SCAN, with Löwdin's projections of the states", "program": "our DFT code", "known_error": "In our tests on 61 crystals, our DFT code and VASP agreed within 0.05 eV on a centre and 1 point on a share nine times in ten, but another choice of orbitals often changes a share by 10 to 60% of itself, and typically moves a centre by 0.1 eV, or by 0.3 for an early metal's d and 0.7 for a metal's p."}, "notes": ["Our DFT code projects the states on free atoms' orbitals, made orthogonal by Löwdin's method, and our own script averages over energy, so counts and shares are approximate.", "A shell's centre is the mean energy of the middle 80% of its filled states, over all its element's atoms, and its marks are the means around their 10% and 90% points. Its count includes its share of the bonds, so a formally empty shell has one too.", "Energies are from the Fermi level, and states are counted down to −12 eV, or −17 for In 5s and In 5p. A shell may have gaps between its marks, so its centre is a mean and needn't be a level. Weight in a distant band can pull a mark far out, and the centre too.", "Densities of states are of both spins, and are converged to about 5%, except beside narrow peaks and in dips. Those at the Fermi level are averaged over about 0.1 eV, so beside a steep edge they take in its tail.", "These states are calculated without spin–orbit coupling, which would split In 5p."], "caution": "Some of these results are doubtful; see the notes after them.", "values": {"filled_shells": {"Ag 4d": {"electrons_per_atom": 9.9, "centre_eV": -5.41, "lower_mark_eV": -6.2, "upper_mark_eV": -4.6}, "In 5s": {"electrons_per_atom": 1.4, "centre_eV": -5.71, "lower_mark_eV": -8.6, "upper_mark_eV": -1.3}, "In 5p": {"electrons_per_atom": 2.8, "centre_eV": -3.19, "lower_mark_eV": -6.9, "upper_mark_eV": -0.6}}, "states_at_the_fermi_level_per_eV_per_atom": 0.24, "mean_states_per_eV_per_atom_in_ranges_from_the_fermi_level": {"−1.5 to 0 eV": 0.3, "−0.3 to 0 eV": 0.27, "0 to 0.3 eV": 0.25, "0 to 1.5 eV": 0.28}, "shares_at_the_fermi_level_percent": {"In 5p": 24, "In 5s": 6, "Ag 4d": 5, "the rest": 64}, "states_at_the_fermi_level_per_eV_per_atom_of_its_element": {"Ag 4d": 0.028, "In 5s": 0.083, "In 5p": 0.35}}, "structure": {"cell": {"a": 14.442, "b": 19.607, "c": 3.23}, "sites": [["Mg", "2a", 0, 0, 0], ["Mg", "8p", 0.1064, 0.4044, 0], ["Mg", "8p", 0.1163, 0.2316, 0], ["Ag", "2c", 0.5, 0, 0.5], ["Ag", "4h", 0.2991, 0, 0.5], ["Ag", "4j", 0, 0.1322, 0.5], ["Ag", "4j", 0, 0.3133, 0.5], ["Ag", "8q", 0.2255, 0.3213, 0.5], ["In", "8p", 0.1681, 0.0817, 0]], "relaxed_in": "r²SCAN", "starting_structure": "a calculated one from the Alexandria database"}, "ground_state": {"method": "r²SCAN", "program": "our DFT code", "energy_above_hull_meV_per_atom": 37, "magnetic_order": "none"}, "notes_on_the_results": {"notes": ["Within 1.5 eV of the Fermi level the density of states, per eV and atom and averaged over about 0.1 eV, is highest (0.35) at −1.45 eV. Within 1.5 eV of the Fermi level it is lowest (0.24) at the Fermi level.", "The rest of the states lies in shells that aren't named, such as most elements' outer s, or in no orbital, as between the atoms. At the Fermi level it is so large that the named shells are a poor description. Most metals' empty p shells aren't projected on, so their neighbours' counts and shares take in part of that weight."]}, "run_times": {"this_property": ["Our DFT code, r²SCAN single point with density of states (24 atoms, 99 k-points, 720-point k-mesh for the density of states): 2.5 min on 16 vCPUs (Intel Xeon)."]}}